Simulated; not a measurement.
{"formula": "PuPt2In7", "space_group": "I4/mmm", "property": "orbital make-up of the electronic states", "method": {"name": "r²SCAN, with Löwdin's projections of the states", "program": "our DFT code", "known_error": "In our tests on 61 crystals, our DFT code and VASP agreed within 0.05 eV on a centre and 1 point on a share nine times in ten, but another choice of orbitals often changes a share by 10 to 60% of itself, and typically moves a centre by 0.1 eV, or by 0.3 for an early metal's d and 0.7 for a metal's p."}, "notes": ["Our DFT code projects the states on free atoms' orbitals, made orthogonal by Löwdin's method, and our own script averages over energy, so counts and shares are approximate.", "A shell's centre is the mean energy of the middle 80% of its filled states, over all its element's atoms, and its marks are the means around their 10% and 90% points. Its count includes its share of the bonds, so a formally empty shell has one too.", "Energies are from the Fermi level, and states are counted down to −12 eV, or −17 for Pu 6d, In 5s and In 5p. A shell may have gaps between its marks, so its centre is a mean and needn't be a level. Weight in a distant band can pull a mark far out, and the centre too.", "In reality the 5f states of Pu are much changed by spin–orbit coupling and by correlation, which are left out, so their figures are only a rough guide.", "Densities of states are of both spins, and are converged to about 5%, except beside narrow peaks and in dips. Those at the Fermi level are averaged over about 0.1 eV, so beside a steep edge they take in its tail.", "The rest of the states lies in shells that aren't named, such as most elements' outer s, or in no orbital, as between the atoms. Most metals' empty p shells aren't projected on, so their neighbours' counts and shares take in part of that weight.", "The d shell of Pu is wide enough to take in part of the neighbours' states, so its weight in the filled states and at the Fermi level can be too high.", "These states are calculated without spin–orbit coupling, which would split In 5p and Pt 5d.", "The remaining notes are on the crystal's structure and ground state.", "A partly filled 5f shell has several states in r²SCAN, and a calculation can end in one that is up to 0.1 eV per atom above the lowest, with another gap and another ranking of the magnetic orders. In our tests, r²SCAN's volumes for metals with moments on plutonium ran from 6% too small to 10% too large.", "The ground state's moments on plutonium are the spins alone, without the orbital moments that spin–orbit coupling brings. The real moments on plutonium, and their order, may be quite different, and in many such metals they vanish.", "DFT can miss strong correlation in the 5f bands of plutonium, so the real states at the Fermi level may be quite different.", "r²SCAN can give a metal moments that are too large, or that the real one lacks, and can choose the wrong order."], "values": {"filled_shells": {"Pu 6d": {"electrons_per_atom": 2.7, "centre_eV": -2.45, "lower_mark_eV": -6.4, "upper_mark_eV": -0.4}, "Pu 5f": {"electrons_per_atom": 5.4, "centre_eV": -0.86, "lower_mark_eV": -1.4, "upper_mark_eV": -0.2}, "Pt 5d": {"electrons_per_atom": 9.1, "centre_eV": -3.42, "lower_mark_eV": -5.0, "upper_mark_eV": -2.1}, "In 5s": {"electrons_per_atom": 1.1, "centre_eV": -5.45, "lower_mark_eV": -8.4, "upper_mark_eV": -1.6}, "In 5p": {"electrons_per_atom": 1.8, "centre_eV": -3.18, "lower_mark_eV": -7.3, "upper_mark_eV": -0.5}}, "states_at_the_fermi_level_per_eV_per_atom": 0.65, "mean_states_per_eV_per_atom_in_ranges_from_the_fermi_level": {"−1.5 to 0 eV": 0.85, "−0.3 to 0 eV": 0.61, "0 to 0.3 eV": 0.59, "0 to 1.5 eV": 0.44}, "shares_at_the_fermi_level_percent": {"Pu 5f": 42, "In 5p": 36, "Pu 6d": 8, "Pt 5d": 6, "In 5s": 5, "the rest": 3}, "states_at_the_fermi_level_per_eV_per_atom_of_its_element": {"Pu 6d": 0.55, "Pu 5f": 2.74, "Pt 5d": 0.19, "In 5s": 0.045, "In 5p": 0.33}}, "structure": {"cell": {"a": 4.521, "c": 23.063}, "sites": [["Pu", "2a", 0, 0, 0], ["Pt", "4e", 0, 0, 0.3183], ["In", "2b", 0, 0, 0.5], ["In", "4d", 0, 0.5, 0.25], ["In", "8g", 0, 0.5, 0.1094]], "relaxed_in": "r²SCAN", "starting_structure": "a calculated one from the Materials Project"}, "ground_state": {"method": "r²SCAN", "program": "our DFT code", "energy_above_hull_meV_per_atom": 87, "magnetic_order": "antiferromagnetic"}, "notes_on_the_results": {"notes": ["Within 1.5 eV of the Fermi level the density of states, per eV and atom and averaged over about 0.1 eV, is highest (1.27) at −1.20 eV. It stays above half of that from −1.43 to −0.33 eV. Within 1.5 eV of the Fermi level it is lowest (0.26) at +1.35 eV.", "The remaining notes are on the crystal's structure and ground state.", "Another structure of this formula, in space group I4/mmm too but with its atoms arranged differently, lies 73 meV per atom below the crystal."]}, "run_times": {"this_property": ["Our DFT code, r²SCAN single point with density of states (20 atoms, 6×6×6 k-mesh, 11×11×11 k-mesh for the density of states, spin-polarised): 7.5 min on 16 vCPUs (AMD EPYC)."]}}